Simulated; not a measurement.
{"formula": "Cs2AgInCl6", "space_group": "Fm-3m", "property": "band gap", "method": {"name": "HSE06, without phonons or spin–orbit coupling, but for the values that name the coupling", "program": "dft", "known_error": "In our tests on 80 compounds of Cu or Ag, HSE06 missed the measured gap by 0.35 eV on average, and was usually too narrow."}, "structure": {"cell": {"a": 10.423}, "sites": [["Cs", "8c", 0.25, 0.25, 0.25], ["Ag", "4a", 0, 0, 0], ["In", "4b", 0.5, 0.5, 0.5], ["Cl", "24e", 0.2576, 0, 0]], "relaxed_in": "r²SCAN+rVV10", "starting_structure": "a measured one from the Crystallography Open Database"}, "values": {"band_gap_eV": 2.37, "gap_type": "direct", "valence_top_at": "Γ", "conduction_bottom_at": "Γ", "least_direct_gap_eV": 2.37, "band_gap_with_spin_orbit_eV": 2.35}, "ground_state": {"method": "r²SCAN+rVV10", "program": "dft", "energy_above_hull_meV_per_atom": 0, "band_gap_eV": 1.54, "magnetic_order": "none"}, "notes_on_the_results": {"notes": ["The gap with spin–orbit coupling is HSE06's, less the 0.02 eV that the coupling takes from the gap in r²SCAN on this structure."]}, "run_times": {"this_property": ["HSE06 single point with band energies (10 atoms, 3×3×3 k-mesh, bands at 2 k-points): 17 s on 16 vCPUs (AMD EPYC).", "r²SCAN single point, 2 runs (10 atoms): 6 s (3×3×3 k-mesh) and 8 s (5×5×5 k-mesh) on 4 vCPUs (Intel Xeon).", "r²SCAN single point with band energies, 2 runs (10 atoms, 3×3×3 k-mesh): 5 s (bands at 2 k-points) and 8 s (bands at 20 k-points) on 4 vCPUs.", "r²SCAN+SOC single point with band energies (10 atoms, 3×3×3 k-mesh, with a search for the band edges over many further k-points): 7 s on 16 vCPUs (Intel Xeon).", "Together these used 8.2 vCPU-minutes.", "Of these, the runs added for a study of the band edges with spin–orbit coupling (methods run: r²SCAN, r²SCAN+SOC) used 3.7 vCPU-minutes.", "A calculation may also rest on runs that weren't added for it."]}}